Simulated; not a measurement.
{"formula": "Rb2BaIrO5", "space_group": "Immm", "property": "relaxed structure and formation energy", "method": {"name": "r²SCAN", "program": "our DFT code", "known_error": "On oxides and halides in our tests, it missed measured formation enthalpies by 0.07 eV per atom and volumes by 1% on average. Its competing phases and elements may have used any of our builds. Put on one zero, their energies agreed within 0.13 meV per atom in nine of ten, but about one magnetic run in fifty ended in another state."}, "notes": ["A learned potential took the relaxation's first steps, and DFT finished it. No distortion of lower symmetry was looked for, except any that an order of spins or orbitals brings, so the crystal may be unstable against one.", "The values with spin–orbit coupling rest on a further run, with no atom moved and the spins started along c. All the others leave it out. In our tests on six compounds, our DFT code and VASP differed by 0.01 eV per atom on average in the coupling's effect on the formation energy.", "The hull is built from a list of measured and predicted phases of these elements, in the same method. Most of those were relaxed by a learned potential and then loosely by DFT, which in a few left the potential's cell as it was.", "In our tests the cohesive energies of 22 transition metals missed by 0.4 eV per atom on average, and a compound carries its elements' errors in proportion.", "A label such as O1 counts that element's sites, in the structure's order.", "The formation energy is relative to bcc Rb, bcc Ba, fcc Ir and O₂ molecules.", "Our list of phases has no other structure of this formula, so none was compared.", "Its gap is called direct or indirect in the zone of the magnetic cell, which is twice as large as the crystal's primitive cell and folds its bands.", "The magnetic orders were compared without spin–orbit coupling, which is strong on Ir, and can change which is lowest.", "r²SCAN can choose the wrong magnetic order, or give one to a crystal that really has none."], "caution": "Some of these results are doubtful; see the notes after them.", "structure": {"cell": {"a": 3.864, "b": 5.981, "c": 13.245}, "sites": [["Rb", "4i", 0, 0, 0.2806], ["Ba", "2b", 0, 0.5, 0.5], ["Ir", "2d", 0.5, 0, 0.5], ["O", "2c", 0.5, 0.5, 0], ["O", "8l", 0, 0.2676, 0.1016]], "relaxed_in": "r²SCAN", "before_relaxation": {"source": "a calculated one from the Alexandria database", "space_group": "Immm", "cell": {"a": 3.935, "b": 6.069, "c": 13.422}, "sites": [["Rb", "4i", 0, 0, 0.2818], ["Ba", "2b", 0, 0.5, 0.5], ["Ir", "2d", 0.5, 0, 0.5], ["O", "2c", 0.5, 0.5, 0], ["O", "8l", 0, 0.2674, 0.1017]]}}, "values": {"formation_energy_eV_per_atom": -1.661, "energy_above_hull_meV_per_atom": 4, "cohesive_energy_eV_per_atom": 4.42, "band_gap_eV": 0.65, "gap_is_direct": false, "least_direct_gap_eV": 0.77, "density_g_per_cm3": 6.3, "volume_Å3_per_atom": 17.01, "magnetic_order": "antiferromagnetic", "kind_of_order_is_decided_in_this_method": true, "net_moment_μB_per_formula_unit": 0.0, "formation_energy_with_spin_orbit_eV_per_atom": -1.671, "band_gap_with_spin_orbit_eV": 0.56, "dimensions_of_bonding": 3, "is_polar": false, "nearest_neighbours_Å": {"Ir–O": 1.93, "Ba–O": 2.85, "Rb–O": 2.85}, "neighbours": {"Rb": "7 O (4 at 2.85, 2 at 2.86 and 1 at 2.91 Å)", "Ba": "10 O (8 at 2.85 and 2 at 2.99 Å)", "Ir": "6 O at 1.93 Å [IrO₆ octahedron]", "O1": "2 Ir at 1.93 Å (180° apart), 2 Rb at 2.91 Å and 2 Ba at 2.99 Å", "O2": "1 Ir at 1.93 Å, 3 Rb (2 at 2.85 and 1 at 2.86 Å) and 2 Ba at 2.85 Å"}, "shortest_distances_of_other_pairs_Å": {"Rb–Ir": 3.49, "Ba–Ir": 3.56, "Rb–Rb": 3.65, "Ba–Ba": 3.86, "Ir–Ir": 3.86}, "lowest_mixture_of_other_formulas": [{"formula": "Rb3IrO4", "space_group": "I4/mmm", "share_of_atoms": 0.404, "formation_energy_eV_per_atom": -1.363, "structure_is_from": "Alexandria"}, {"formula": "Ba11Ir4O24", "space_group": "I4_1/a", "share_of_atoms": 0.394, "formation_energy_eV_per_atom": -2.172, "structure_is_by_analogy": true}, {"formula": "Rb3IrO5", "space_group": "P3_121", "share_of_atoms": 0.182, "formation_energy_eV_per_atom": -1.299, "structure_is_by_analogy": true}, {"formula": "Rb2O2", "space_group": "Immm", "share_of_atoms": 0.02, "formation_energy_eV_per_atom": -1.125, "structure_is_from": "the Materials Project"}], "energy_above_that_mixture_meV_per_atom": 4}, "notes_on_the_results": {"notes": ["Through its 10 O, Ba shares faces with 2 Ba and 4 Ir, and corners with 2 Ba. Through its 6 O, Ir shares faces with 4 Ba, and corners with 2 Ir (Ir–O–Ir 180°). That count leaves out Rb.", "The relaxed crystal is itself among the listed phases, one from Alexandria.", "Without a U, the gap in r²SCAN of a compound with moments on an open d shell can be several times too narrow."]}, "run_times": {"relaxation_and_ground_state": ["The learned potential PET-MAD, first guess at the structure, which DFT may not use (9 atoms): 7 s on 4 vCPUs (AMD EPYC).", "Our DFT code, r²SCAN single point, 7 runs: from 12 s (9 atoms, 135 k-points, light settings) to 48 s (9 atoms, 320 k-points, spin-polarised) on 4 vCPUs (Intel Xeon), summing to 2.9 min.", "Our DFT code, r²SCAN single point, 7 runs (spin-polarised): from 10 s (18 atoms, 64 k-points, light settings) to 45 s (36 atoms, 60 k-points, light settings) on 16 vCPUs (Intel Xeon), summing to 2.7 min.", "Our DFT code, r²SCAN relaxation, 3 runs (spin-polarised): from 12 s (9 atoms, 135 k-points, 6 steps) to 29 s (18 atoms, 60 k-points, 5 steps) on 16 vCPUs (Intel Xeon), summing to 57 s.", "Our DFT code, r²SCAN single point with band energies, 3 runs (18 atoms, spin-polarised): from 13 s (40 k-points, bands at 13 k-points) to 64 s (240 k-points, bands at 129 k-points) on 16 vCPUs (Intel Xeon), summing to 1.9 min.", "Our DFT code, r²SCAN+SOC single point with band energies (18 atoms, 40 k-points, bands at 13 k-points): 31 s on 16 vCPUs (Intel Xeon).", "Together these used 1.8 vCPU-hours."]}}